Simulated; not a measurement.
{"formula": "Y4GeTe4", "space_group": "C2/m", "property": "point defect", "of": {"defect": "B on Ge's site"}, "method": {"name": "r²SCAN+rVV10 supercell at one k-point, searched from several starting structures in PBEsol, corrected for its size, and set against HSE06's band edges", "program": "VASP 6.6.1, with our DFT code for the band edges and the permittivity, and pydefect 0.10.1 for the correction", "known_error": "Twenty-four acceptors' levels were 0.26 eV from measured ones on average, and mostly too deep; formation energies were 0.5 eV off for Schottky and Frenkel pairs, nearly all in halides, and a like calculation of neutral oxygen vacancies was 0.8 eV off; those tests had no host whose gap r²SCAN closes."}, "notes": ["Charges from +1 to −1 were calculated, in a supercell of 54 atoms whose images lie 11.3 Å apart. There, at one mean-value k-point, away from Γ, VASP relaxed eight defect structures with PBEsol, and then, with r²SCAN+rVV10, the best at each charge that the defect held. A relaxation stops, often at its first step in the second functional, once it is predicted to gain under 4 meV more in the first or 8 meV in the second, and that gain is counted. One that runs out of steps may have up to 50 meV left. The size correction (after Kumagai and Oba) uses a static permittivity of 17 to 24 by axis, from our DFT code's perturbation theory with r²SCAN. That functional gives this crystal next to no gap, so the permittivity is a rough one, from a coarse k-mesh that avoids the points of high symmetry.", "Only the nearest neighbours are listed, so longer bonds may be left out."], "caution": "Some of these results are doubtful; see the notes after them.", "structure": {"cell": {"a": 14.326, "b": 4.29, "c": 10.53, "beta": 120.02}, "sites": [["Y", "4i", 0.1922, 0, 0.2917], ["Y", "4i", 0.4102, 0, 0.0944], ["Ge", "2a", 0, 0, 0], ["Te", "4i", 0.1945, 0, 0.7979], ["Te", "4i", 0.3987, 0, 0.5952]], "relaxed_in": "r²SCAN+rVV10", "starting_structure": "a guess, made by putting other elements into another crystal's structure, and relaxing or resizing it with learned potentials"}, "values": {"host_band_gap_eV": 0.17, "stable_charges": [0, -1], "further_charges_may_be_stable": true, "transition_levels": [{"charges": "0/-1", "above_valence_band_eV": null, "below_conduction_band_eV": null}], "formation_energy_with_fermi_level_at_valence_band_top_eV": {"0": null, "-1": 2.53}, "formation_energy_with_fermi_level_in_mid_gap_eV": 2.44, "growth_for_these_energies": {"favours_the_defect": "most", "chemical_potentials_from_elements_at_0_K_eV": {"B": -0.38, "Ge": -0.5}, "in_equilibrium_with": ["solid Y₂Te₃ from the Materials Project", "solid YB₄ from the Materials Project", "solid Y₅GeTe₅ from Alexandria"]}}, "ground_state": {"method": "r²SCAN+rVV10", "program": "our DFT code", "energy_above_hull_meV_per_atom": 0, "magnetic_order": "none"}, "notes_on_the_results": {"notes": ["Aligned by the mean electrostatic potential, HSE06's valence-band top lies 0.13 eV below r²SCAN+rVV10's, and its conduction-band bottom 0.05 eV above r²SCAN+rVV10's, whose gap is 0.00 eV with the supercell's settings. Since its bands meet or nearly do, r²SCAN+rVV10's edges needn't be the same states as HSE06's, so whatever rests on them is rough. Spin–orbit coupling is left out, and may narrow that gap by up to a few tenths of an eV. Unless it is said below, a deep level stays put while those edges move, so its depth changes by that edge's shift.", "The level (0/−1) isn't settled: at a charge of 0, not every starting structure settled in the search for a distortion that traps its hole. It isn't known whether the defect can turn positive.", "At a charge of −1, it has 6 Y at 2.69 to 2.72 Å, where Ge had 6 Y at 2.92 Å.", "These further numbers aren't settled. By r²SCAN+rVV10's own states, at 0 and −1, (0/−1) lies 0.06 eV inside the valence band.", "These numbers aren't settled, and are only for information. With the Fermi level at the valence-band top, the formation energy came out at 2.52 eV or less at a charge of 0. A bound isn't a run's energy, but that of the next charge with a weakly bound carrier added.", "The remaining notes are on the crystal's structure and ground state.", "The ground state's bands, in r²SCAN+rVV10, touch or overlap only slightly, and that functional can close a real gap."]}, "run_times": {"this_property": ["Our DFT code, r²SCAN single point (9 atoms, 36 k-points): 16 s on 4 vCPUs (Intel Xeon).", "Our DFT code, r²SCAN single point (9 atoms, 300 k-points): 16 s on 16 vCPUs (Intel Xeon).", "Our DFT code, r²SCAN single point with band energies, 2 runs (9 atoms, 180 k-points): 9 s (bands at 27 k-points) and 21 s (bands at 233 k-points) on 16 vCPUs.", "Our DFT code, r²SCAN single point with band energies (9 atoms, 81 k-points, bands at 4 k-points): 22 s on 4 vCPUs (Intel Xeon).", "Our DFT code, HSE06 single point with band energies, 2 runs (9 atoms, 81 k-points, bands at 5 k-points): 3.5 to 4.8 min each on 16 vCPUs.", "Our DFT code, r²SCAN DFPT permittivity and Born charges with their ground state (9 atoms, 30 k-points): 2.5 min on 16 vCPUs (Intel Xeon).", "Our DFT code, r²SCAN DFPT Γ-point phonons with their ground state (9 atoms, 30 k-points): 4.7 min on 16 vCPUs (AMD EPYC).", "pydefect, finite-size charge corrections, 7 runs: 2 to 3 s each on 4 vCPUs, summing to 17 s.", "Its runs, timed or not, include those on the perfect crystal, and any on an element, but not those behind its hull of competing phases."]}}